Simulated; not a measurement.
{"formula": "Fe2RhIr3", "space_group": "Cmcm", "property": "magnetic ground state among collinear orders", "method": {"name": "r²SCAN", "program": "dft", "known_error": "On metals of V to Ni other than oxides and halides in our tests, it told rightly whether a magnet has a net moment or is an antiferromagnet in 82 of 96, made strong magnets' net moments 14% too large on average, and gave moments to 13 of 22 that have no magnetic order. Its competing phases and elements may have used any of our builds. Put on one zero, their energies agreed within 0.13 meV per atom in nine of ten, but about one magnetic run in fifty ended in another state."}, "notes": ["The moments are spins alone, and a site's is that within a sphere whose radius is about 0.4 of its atom's shortest bond.", "The values with spin–orbit coupling rest on a further run, with no atom moved and the spins started along c. All the others leave it out.", "r²SCAN puts the magnetic metals Cr, Fe and Co too low in energy beside many of their compounds, so one that has been made can seem unstable, most of all where that element is among its competing phases.", "Plain r²SCAN's moments in the antiferromagnetic metals that we tested were about right where the measured ones are large, but 1 to 2 μB too high where those are about 2 μB or less. Plain r²SCAN also gives moments, small or large, to many metals that have no magnetic order."], "caution": "Some of these results are doubtful; see the notes after them.", "structure": {"cell": {"a": 8.104, "b": 4.662, "c": 8.624}, "sites": [["Fe", "8g", 0.1667, 0.1668, 0.25], ["Rh", "4c", 0, 0.6668, 0.25], ["Ir", "4a", 0, 0, 0], ["Ir", "8e", 0.3307, 0, 0]], "relaxed_in": "r²SCAN", "starting_structure": "a calculated one from the Alexandria database"}, "values": {"magnetic_order": "antiferromagnetic", "kind_of_order_is_decided_in_this_method": true, "net_moment_μB_per_formula_unit": 0.0, "site_moments_μB": {"Fe": [3.19, -3.19], "Rh": [0.69, -0.69]}, "with_spin_orbit": {"sizes_of_spin_moments_μB": {"Fe": 3.18, "Rh": 0.66}}, "without_it_on_the_same_k_points": {"sizes_of_spin_moments_μB": {"Fe": 3.19, "Rh": 0.68}}, "list_of_orders": [{"order": "the ground state's order (spins opposed in none of the Fe–Fe pairs at 2.68 Å, none at 2.74 Å, all at 4.62 Å and none at 4.66 Å)", "energy_meV_per_magnetic_atom": -134}, {"order": "spins opposed in none of the Fe–Fe pairs at 2.68 Å, none at 2.74 Å, half at 4.62 Å and none at 4.66 Å", "energy_meV_per_magnetic_atom": -64}, {"order": "spins opposed in none of the Fe–Fe pairs at 2.68 Å, all at 2.74 Å, none at 4.62 Å and none at 4.66 Å", "energy_meV_per_magnetic_atom": -58}, {"order": "spins opposed in none of the Fe–Fe pairs at 2.68 Å, all at 2.74 Å, half at 4.62 Å and none at 4.66 Å", "energy_meV_per_magnetic_atom": -49}, {"order": "spins opposed in all of the Fe–Fe pairs at 2.68 Å, all at 2.74 Å, half at 4.62 Å and none at 4.66 Å", "energy_meV_per_magnetic_atom": -10.7}, {"order": "parallel spins", "energy_meV_per_magnetic_atom": 0}]}, "ground_state": {"method": "r²SCAN", "program": "dft", "energy_above_hull_meV_per_atom": 38}, "notes_on_the_results": {"notes": ["By their coarse meshes of k-points, the list's energies can be several meV off.", "Spins are parallel out to 2.70 Å, and opposed in all of the Fe–Fe pairs at 4.58 Å and in none at 4.67 Å. The spins form alternating (001) layers, 4.3 Å apart.", "This is the lowest state found from 16 collinear starts. The list's distances and energies, per Fe, are from rougher runs with fewer k-points, on the structure relaxed from parallel spins. With the two compared states relaxed and with the full k-points, this state lies 144 meV per Fe below parallel spins. The list leaves out further states, from −37 up."]}}